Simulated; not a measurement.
{"formula": "LaAu2Ge2", "space_group": "I4/mmm", "property": "relaxed structure and ground state", "method": {"name": "B3LYP", "program": "dft", "in_general": "The crystal is relaxed with density functional theory in a plane-wave PAW code, using B3LYP, a hybrid functional that was fitted to molecules, with a fifth of exact exchange, with spin. DFT starts from a learned potential's guess (PET-MAD or PET-OMat) where that lies near the starting structure, and from the starting structure too where the guess goes far. A few collinear magnetic orders are tried wherever a moment survives, and the relaxation keeps the starting symmetry unless such an order lowers it. All this is at 0 K, for perfectly ordered crystals, without zero-point energy, spin–orbit coupling, a Hubbard U or long-range dispersion forces. Here r²SCAN relaxes each crystal first and searches its magnetic orders. B3LYP then relaxes it again on a coarser k-mesh, and its energy is corrected to the usual mesh by the change that r²SCAN shows between the two. In HSE06, where we tested it, that leaves an error of about 2 meV per atom in an insulator, and up to 20 in a metal. Where both functionals give a crystal no moments and a gap of over 0.15 eV, and r²SCAN shows that the coarser mesh displaces its structure, that is corrected in the same way."}, "notes": ["B3LYP began from r²SCAN's result, and ran on a coarser k-mesh. Its energy is corrected to the usual mesh by the change that r²SCAN shows between the two, which in a metal leaves it uncertain by 5 to 20 meV per atom."], "values": {"volume_Å3_per_atom": 22.25, "density_g_per_cm3": 10.12, "formation_energy_eV_per_atom": -0.579, "band_gap_eV": 0.0, "magnetic_order": "none"}, "structure": {"cell": {"a": 4.614, "c": 10.451}, "sites": [["La", "2a", 0, 0, 0], ["Au", "4d", 0, 0.5, 0.25], ["Ge", "4e", 0, 0, 0.3798]], "relaxed_in": "B3LYP", "starting_structure": "a calculated one from the Alexandria database", "before_relaxation": {"space_group": "I4/mmm", "cell": {"a": 4.516, "c": 10.514}, "sites": [["La", "2a", 0, 0, 0], ["Au", "4d", 0, 0.5, 0.25], ["Ge", "4e", 0, 0, 0.3815]]}}, "notes_on_the_results": {"notes": ["Relaxed LaAu₂Ge₂: space group I4/mmm, 5 atoms in the primitive cell, 22.25 Å³ per atom, 10.12 g/cm³", "Neighbours: La has 8 Au at 3.49 Å and 8 Ge at 3.50 Å [2 more Ge at 3.97 Å]. Au has 4 Ge at 2.68 Å, 4 Au at 3.26 Å and 4 La at 3.49 Å. Ge has 1 Ge at 2.51 Å, 4 Au at 2.68 Å and 4 La at 3.50 Å [1 more La at 3.97 Å].", "Formation energy: −0.579 eV per atom, from double hcp La (space group P6_3/mmc), fcc Au (space group Fm-3m) and Ge (space group Fd-3m).", "Magnetism: no moments. No lower state with moments came from a search in r²SCAN.", "r²SCAN had relaxed the crystal to 20.96 Å³ per atom.", "Band gap (B3LYP): none, so it is a metal."]}, "run_times": {"this_calculation": ["The learned potential PET-MAD, first guess at the structure, which DFT may not use (5 atoms): 12 s on 4 vCPUs (Intel Xeon).", "r²SCAN single point, 7 runs (5 atoms): from 4 s (147 k-points) to 8 s (864 k-points) on 4 vCPUs (AMD EPYC), summing to 42 s.", "r²SCAN relaxation (5 atoms, 400 k-points, 5 steps): 10 s on 4 vCPUs (AMD EPYC).", "B3LYP relaxation (5 atoms, 147 k-points, 6 steps): 29 min on 16 vCPUs (AMD EPYC).", "Together these used 7.7 vCPU-hours."]}}